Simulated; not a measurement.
{"formula": "Ba3NiRu2O9", "space_group": "P6_3/mmc", "property": "orbital make-up of the electronic states", "method": {"name": "r²SCAN+U (U = 2.4 eV on Ni), with Löwdin's projections of the states", "program": "our DFT code", "known_error": "In our tests on eleven compounds of Cr to Ni, VASP's U, which acts on other orbitals than our DFT code's, gave the d states 1 to 9 points more of the valence edge, in one made the lowest empty state another band's, and moved the d states' centre up by up to 0.4 eV and the anion's p down by up to 0.6 in the five where those were compared, while another choice of orbitals often changes a share by 10 to 60% of itself."}, "notes": ["Our DFT code projects the states on free atoms' orbitals, made orthogonal by Löwdin's method, and our own script averages over energy, so counts and shares are approximate.", "A shell's centre is the mean energy of the middle 80% of its filled states, over all its element's atoms, and its marks are the means around their 10% and 90% points. Its count includes its share of the bonds, so a formally empty shell has one too.", "What a shell has below the lowest energy that is counted, as in the 2s bands of N, O and F, is left out, so its count can be short.", "Energies are from the valence-band top, and states are counted down to −12 eV, or −17 for Ba 5p. A shell may have gaps between its marks, so its centre is a mean and needn't be a level. Weight in a distant band can pull a mark far out, and the centre too.", "The U lowers the filled states of the shell that it acts on and raises the empty ones, so these figures depend on its size.", "The shares of the highest filled and the lowest empty state are means over any states that are degenerate with them. Those within 0.3 eV can differ, since a flatter band nearby can outweigh that state.", "The rest of the states lies in shells that aren't named, such as most elements' outer s, or in no orbital, as between the atoms. Most metals' empty p shells aren't projected on, so their neighbours' counts and shares take in part of that weight.", "The empty d shell of Ba is projected on for the shares, and not for the counts.", "The d shell of Ba is wide enough to take in part of the neighbours' states, so its weight in the filled states can be too high.", "These states are calculated without spin–orbit coupling, which would split Ba 5p.", "The remaining notes are on the crystal's structure and ground state.", "A non-collinear magnetic order, of which none was calculated, may be lower.", "r²SCAN+U can choose the wrong magnetic order, or give one to a crystal that really has none."], "caution": "The crystal's structure or ground state is in some doubt; see the notes after the results.", "structure": {"cell": {"a": 5.757, "c": 14.155}, "sites": [["Ba", "2b", 0, 0, 0.25], ["Ba", "4f", "1/3", "2/3", 0.0889], ["Ni", "2a", 0, 0, 0], ["Ru", "4f", "1/3", "2/3", 0.6538], ["O", "6h", 0.5163, 0.0326, 0.25], ["O", "12k", 0.1708, 0.3416, 0.5832]], "relaxed_in": "r²SCAN+U (U = 2.4 eV on Ni)", "starting_structure": "a calculated one from the Materials Project"}, "values": {"filled_shells": {"Ba 5p": {"electrons_per_atom": 5.9, "centre_eV": -11.21, "lower_mark_eV": -11.5, "upper_mark_eV": -10.0}, "Ni 3d": {"electrons_per_atom": 8.1, "centre_eV": -3.48, "lower_mark_eV": -5.8, "upper_mark_eV": -1.4}, "Ru 4d": {"electrons_per_atom": 5.6, "centre_eV": -4.21, "lower_mark_eV": -6.2, "upper_mark_eV": -0.3}, "O 2p": {"electrons_per_atom": 5.1, "centre_eV": -2.94, "lower_mark_eV": -5.8, "upper_mark_eV": -0.9}}, "shares_within_0.3_eV_of_the_valence_band_top_percent": {"O 2p": 54, "Ru 4d": 38, "Ba 5d": 3, "Ni 3d": 2, "the rest": 3}, "shares_within_0.3_eV_of_the_conduction_band_bottom_percent": {"Ru 4d": 59, "O 2p": 33, "Ba 5d": 4, "Ni 3d": 1, "the rest": 3}, "shares_of_the_highest_filled_state_percent": {"O 2p": 57, "Ru 4d": 38, "Ba 5d": 2, "Ni 3d": 1, "the rest": 2}, "shares_of_the_lowest_empty_state_percent": {"Ru 4d": 60, "O 2p": 27, "Ba 5d": 6, "Ni 3d": 3, "the rest": 3}}, "ground_state": {"method": "r²SCAN+U", "program": "our DFT code", "energy_above_hull_meV_per_atom": 0, "magnetic_order": "antiferromagnetic"}, "notes_on_the_results": {"notes": ["The highest energy at which Ba 5p holds most of the states is −10.88 eV, and the next band begins 4.25 eV above that.", "The remaining notes are on the crystal's structure and ground state.", "In its magnetic order, a distortion shifts atoms by up to 0.05 Å, which is averaged out in the structure that is given.", "The crystal has moments on Ru, which has no U, and in our tests on such compounds the gap in r²SCAN+U was typically a third of HSE06's.", "The ground state leaves out spin–orbit coupling, which is strong on Ru, and can change or remove the moments, and with them the order and any gap."]}, "run_times": {"this_property": ["Our DFT code, r²SCAN+U single point with density of states, 2 runs (60 atoms, 45 k-points, 240-point k-mesh for the density of states, spin-polarised): 6.9 to 9.7 min each on 16 vCPUs (AMD EPYC).", "Of these, the runs added for the analysis of the shells (methods run: r²SCAN+U) used 2.6 vCPU-hours.", "Of these, the runs added for the analysis of the band edges (methods run: r²SCAN+U) used 1.8 vCPU-hours.", "A calculation may also rest on runs that weren't added for it."]}}